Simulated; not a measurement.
{"formula": "CsRb2Pb2F7", "space_group": "C2/m", "property": "band gap", "method": {"name": "HSE06, without phonons or spin–orbit coupling, but for the values that name the coupling", "program": "dft", "known_error": "In our tests on ten halides of Tl or Pb, HSE06 without spin–orbit coupling missed the measured gap by 0.3 eV on average, either way."}, "notes": ["The change that spin–orbit coupling makes to the gap is from HSE06 made self-consistent with it.", "In our tests on five halides of Tl or Pb, HSE06's gap with the coupling was 0.4 to 1.0 eV narrower than the measured one.", "Coordinates of k are in the reciprocal axes of the conventional cell."], "structure": {"cell": {"a": 6.64, "b": 6.993, "c": 12.187, "beta": 104.79}, "sites": [["Cs", "2a", 0, 0, 0], ["Rb", "4i", 0.1518, 0, 0.3694], ["Pb", "4i", 0.4172, 0, 0.7935], ["F", "2b", 0, 0.5, 0], ["F", "4i", 0.2577, 0, 0.5959], ["F", "8j", 0.1555, 0.2153, 0.8002]], "relaxed_in": "r²SCAN", "starting_structure": "a calculated one from the Alexandria database"}, "values": {"band_gap_eV": 4.56, "gap_type": "indirect", "valence_top_at": "zone-boundary point k = (0, 1, 0)", "conduction_bottom_at": "Γ", "least_direct_gap_eV": 4.73, "least_direct_gap_at": "zone-boundary point k = (0, 1, 0)", "band_gap_with_spin_orbit_eV": 3.85, "gap_type_with_spin_orbit": "direct, or nearly so", "least_direct_gap_with_spin_orbit_eV": 3.85}, "ground_state": {"method": "r²SCAN", "program": "dft", "energy_above_hull_meV_per_atom": 36, "band_gap_eV": 3.9, "band_gap_with_spin_orbit_eV": 3.17, "magnetic_order": "none"}, "run_times": {"this_property": ["HSE06 single point with band energies, 2 runs (12 atoms): 7 s (18 k-points, bands at 1 k-point) and 15 s (30 k-points, bands at 5 k-points) on 16 vCPUs (Intel Xeon).", "HSE06+SOC single point with band energies (12 atoms, 18 k-points, bands at 1 k-point): 76 s on 16 vCPUs (Intel Xeon).", "Together these used 26 vCPU-minutes."]}}